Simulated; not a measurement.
{"formula": "Pa2O2Se2S", "space_group": "R-3m", "property": "refractive index and optical absorption", "method": {"name": "r²SCAN+rVV10 by independent particles, moved to HSE06's gap, without excitons, local fields, phonons or spin–orbit coupling", "program": "dft", "known_error": "In our tests on 54 crystals with direct gaps over 1.2 eV, it missed the refractive index measured below the gap by 3% on average, while Abbe numbers were about a quarter too high, and absorption near the edge was often only half the measured."}, "notes": ["Local fields would lower the index and the absorption most for light polarised perpendicular to its layers. In our tests on four layered semiconductors, that index less the one within the layers was 0.2 to 0.6 too high, so a large birefringence may be half the real one, and a small one many times too small or of the wrong sign. If p, d or f levels of Pa form a band edge, spin–orbit coupling mixes them, which can brighten a weak or forbidden transition, though not one that parity forbids. r²SCAN+rVV10 misplaces the f levels of Pa, so the transitions from or to them are unreliable.", "The onsets share the error of HSE06's gap. In our three tests on gaps that end in an empty f level, HSE06 without spin–orbit coupling lay 0 to 1.1 eV above the measured optical gap.", "The remaining notes are on the crystal's structure and ground state.", "Few compounds of Pa have been made, so a missing competing phase is likelier than usual.", "With spin–orbit coupling a gap in r²SCAN+rVV10 is usually too narrow, so it needn't be nearer the real one than the gap without."], "caution": "Some of these results are doubtful; see the notes after them.", "values": {"refractive_index_at_long_wavelengths": 3.25, "electronic_permittivity": 10.6, "refractive_index_at_589_nm": 4.11, "refractive_index_at_589_nm_by_polarisation": {"across c": 4.23, "along c": 3.88}, "birefringence_at_long_wavelengths": 0.068, "birefringence_at_589_nm": 0.342, "abbe_number": null, "onset_of_direct_absorption_at_1_per_μm_eV": 1.36, "onset_above_band_gap_eV": 0.13, "onset_of_direct_absorption_at_10_per_μm_eV": 1.88, "direct_absorption_at_589_nm_per_μm": 20, "efficiency_of_an_ideal_solar_cell_0.5_μm_thick_by_direct_absorption_percent": 29.8}, "structure": {"cell": {"a": 3.84, "c": 32.512}, "sites": [["Pa", "6c", 0, 0, 0.398], ["O", "6c", 0, 0, 0.2738], ["Se", "6c", 0, 0, 0.1212], ["S", "3a", 0, 0, 0]], "relaxed_in": "r²SCAN+rVV10", "starting_structure": "a calculated one from the Alexandria database"}, "ground_state": {"method": "r²SCAN+rVV10", "program": "dft", "energy_above_hull_meV_per_atom": 9, "magnetic_order": "none"}, "notes_on_the_results": {"notes": ["Every transition is moved up by 0.52 eV, which makes the least direct gap 1.23 eV, as in HSE06. That is also its band gap.", "The transition across r²SCAN+rVV10's least direct gap, at Γ, is weak: its Kane energy 2|p|²/m is 0.07 eV, as a mean over polarisations (0.11 across c and 0.00 along c). That is summed over the 2 transitions within about 0.03 eV of the lowest. The first transition at that point whose mean Kane energy is 1 eV or more lies 0.56 eV higher.", "The polarisations' onsets lie close together: their spread, from where one reaches 1 per μm to where all do, is 0.08 eV.", "Up to 8 eV, the mean ε₂, smoothed by 0.1 eV, has peaks of 12 at 3.4 eV and 6.9 at 6.9 eV.", "Light of 589 nm lies above the direct gap, so the index there is the real part of a complex one, which we haven't tested and which can change fast with the wavelength. The mean index doesn't rise from 656 nm to 486, where it is 4.13 and 3.89, so it has no Abbe number.", "Sunlight (AM1.5G) offers 38.5 mA/cm² above the band gap of 1.23 eV, of which a film 500 nm thick on a mirror, with no reflection at its front, absorbs 34.7. With only the radiative loss of a perfect absorber with that gap, a film's efficiency would be 29.8%.", "Spin–orbit coupling, which is left out, narrows the least direct gap by 0.18 eV, and may move the onsets by as much.", "The remaining notes are on the crystal's structure and ground state.", "At its size, the gap in r²SCAN+rVV10 is typically 20 to 40% too narrow, by our tests, and can be under half the real one."]}, "run_times": {"this_property": ["HSE06 single point with band energies (7 atoms, 98 k-points, bands at 2 k-points): 41 s on 16 vCPUs (Intel Xeon).", "r²SCAN+rVV10 single point with independent-particle optics (7 atoms, 338 k-points, 169-point k-mesh for the optics, 90 bands, k·p interpolation between the k-points): 68 s on 4 vCPUs (Intel Xeon).", "r²SCAN+rVV10 single point with independent-particle optics (7 atoms, 338 k-points, 1 k-point for the optics, 35 empty bands): 16 s on 4 vCPUs (AMD EPYC).", "Together these used 17 vCPU-minutes."]}}